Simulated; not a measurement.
{"formula": "Cu2Mg3(AsO4)3", "space_group": "C2/c", "property": "orbital make-up of the electronic states", "method": {"name": "r²SCAN+U (U = 3 eV on Cu), with Löwdin's projections of the states", "program": "our DFT code", "known_error": "In our tests on eleven compounds of Cr to Ni, VASP's U, which acts on other orbitals than our DFT code's, gave the d states 1 to 9 points more of the valence edge, in one made the lowest empty state another band's, and moved the d states' centre up by up to 0.4 eV and the anion's p down by up to 0.6 in the five where those were compared, while another choice of orbitals often changes a share by 10 to 60% of itself."}, "notes": ["Our DFT code projects the states on free atoms' orbitals, made orthogonal by Löwdin's method, and our own script averages over energy, so counts and shares are approximate.", "A shell's centre is the mean energy of the middle 80% of its filled states, over all its element's atoms, and its marks are the means around their 10% and 90% points. Its count includes its share of the bonds, so a formally empty shell has one too.", "What a shell has below the lowest energy that is counted, as in the 2s bands of N, O and F, is left out, so its count can be short.", "Energies are from the valence-band top, and states are counted down to −12 eV, or −17 for As 4s. A shell may have gaps between its marks, so its centre is a mean and needn't be a level. Weight in a distant band can pull a mark far out, and the centre too.", "The U lowers the filled states of the shell that it acts on and raises the empty ones, so these figures depend on its size.", "The shares of the highest filled and the lowest empty state are means over any states that are degenerate with them. Those within 0.3 eV can differ, since a flatter band nearby can outweigh that state.", "The rest of the states lies in shells that aren't named, such as most elements' outer s, or in no orbital, as between the atoms. Most metals' empty p shells aren't projected on, so their neighbours' counts and shares take in part of that weight.", "The remaining notes are on the crystal's structure and ground state.", "In our tests on ten oxides and oxychlorides of divalent Cu, the gap in r²SCAN with a U missed measured ones by 0.4 eV on average, and was from 1.0 too narrow to 0.4 too wide.", "r²SCAN+U can choose the wrong magnetic order, or give one to a crystal that really has none."], "caution": "The crystal's structure or ground state is in some doubt; see the notes after the results.", "values": {"filled_shells": {"Cu 3d": {"electrons_per_atom": 9.5, "centre_eV": -2.9, "lower_mark_eV": -5.8, "upper_mark_eV": -0.8}, "As 4s": {"electrons_per_atom": 0.5, "centre_eV": -9.97, "lower_mark_eV": -10.4, "upper_mark_eV": -8.6}, "As 4p": {"electrons_per_atom": 1.2, "centre_eV": -6.24, "lower_mark_eV": -7.3, "upper_mark_eV": -4.1}, "O 2p": {"electrons_per_atom": 5.1, "centre_eV": -3.98, "lower_mark_eV": -7.3, "upper_mark_eV": -2.0}}, "shares_within_0.3_eV_of_the_valence_band_top_percent": {"Cu 3d": 70, "O 2p": 17, "As 4p": 1, "the rest": 13}, "shares_within_0.3_eV_of_the_conduction_band_bottom_percent": {"Cu 3d": 64, "O 2p": 28, "As 4p": 2, "As 4s": 1, "the rest": 6}, "shares_of_the_highest_filled_state_percent": {"Cu 3d": 72, "O 2p": 16, "As 4p": 1, "the rest": 11}, "shares_of_the_lowest_empty_state_percent": {"Cu 3d": 65, "O 2p": 27, "As 4p": 2, "As 4s": 1, "the rest": 6}}, "structure": {"cell": {"a": 11.939, "b": 12.861, "c": 6.71, "beta": 112.87}, "sites": [["Cu", "4a", 0, 0, 0], ["Cu", "4e", 0, 0.4975, 0.25], ["Mg", "4e", 0, 0.7424, 0.25], ["Mg", "8f", 0.2133, 0.1574, 0.62], ["As", "4e", 0, 0.2882, 0.25], ["As", "8f", 0.2328, 0.1175, 0.1234], ["O", "8f", 0.0365, 0.2186, 0.4781], ["O", "8f", 0.107, 0.3812, 0.2656], ["O", "8f", 0.1152, 0.3907, 0.8155], ["O", "8f", 0.162, 0.1726, 0.8792], ["O", "8f", 0.1712, 0.0025, 0.6123], ["O", "8f", 0.2156, 0.1889, 0.3193]], "relaxed_in": "r²SCAN+U (U = 3 eV on Cu)", "starting_structure": "a calculated one from the Materials Project"}, "ground_state": {"method": "r²SCAN+U", "program": "our DFT code", "energy_above_hull_meV_per_atom": 0, "magnetic_order": "antiferromagnetic", "kind_of_order_is_decided_in_this_method": false}, "notes_on_the_results": {"notes": ["The remaining notes are on the crystal's structure and ground state.", "The magnetic order is undecided, since the lowest states are too close to rank with confidence.", "The electrons with a U may settle in several states, and this is the lowest that a search found in this cell."]}, "run_times": {"this_property": ["Our DFT code, r²SCAN+U single point with density of states (40 atoms, 36 k-points, 441-point k-mesh for the density of states, spin-polarised): 14 min on 16 vCPUs (AMD EPYC)."]}}